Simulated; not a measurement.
{"formula": "Ag5InGa2", "space_group": "Immm", "property": "electric field gradients and quadrupole couplings", "method": {"name": "r²SCAN", "program": "dft", "known_error": "In our tests on 74 crystals, 83 quadrupole couplings of various elements lay typically 10% from the measured ones, and within 25% four times in five, though small ones can be far off."}, "notes": ["The gradients are for atoms at rest. Vzz is the tensor's principal value of largest size. A coupling is the size of eQVzz/h, for the isotope's tabulated quadrupole moment Q (Stone, IAEA, INDC(NDS)-0833, 2021). A site's number counts its element's sites in the structure's order.", "Spin–orbit coupling is left out, which can move the gradients at and beside In. In our tests it moved some heavy elements' by next to nothing, and Bi's in Bi₂Se₃ by over half."], "caution": "Some of these results are doubtful; see the notes after them.", "values": {"sites": {"Ag1": {"Vzz_1e21_V_per_m2": 2.4, "asymmetry": 0.2}, "Ag2": {"Vzz_1e21_V_per_m2": -2.79, "asymmetry": 0.43}, "In": {"Vzz_1e21_V_per_m2": 3.07, "asymmetry": 0.56, "isotope": "115In", "quadrupole_coupling_size_MHz": 57.3, "highest_NQR_line_MHz": 9.29}, "Ga": {"Vzz_1e21_V_per_m2": 4.9, "asymmetry": 0.9, "Vzz_axis": "along a (towards a neighbouring Ga)", "isotope": "69Ga", "quadrupole_coupling_size_MHz": 20.3, "highest_NQR_line_MHz": 11.4}}}, "structure": {"cell": {"a": 2.97, "b": 8.818, "c": 10.928}, "sites": [["Ag", "2a", 0, 0, 0], ["Ag", "8l", 0, 0.2629, 0.3675], ["In", "2d", 0.5, 0, 0.5], ["Ga", "4i", 0, 0, 0.2429]], "relaxed_in": "r²SCAN", "starting_structure": "a calculated one from the Alexandria database"}, "ground_state": {"method": "r²SCAN", "program": "dft", "energy_above_hull_meV_per_atom": 56, "magnetic_order": "none"}, "notes_on_the_results": {"notes": ["By Löwdin's projections, Ga's p orbital along the axis of Vzz holds 0.69 electrons, and the two across it 0.88 each on average. These counts move charge from anions to cations, so they compare only between sites with like neighbours, and to about 0.03 electron. In our tests an imbalance of under 0.2 electron followed the gradient poorly.", "At Ag1, Ag2 and In, a coarser mesh of k-points may change the gradient by up to a quarter, or by 0.04 × 10²¹ V/m² where it is small.", "Where the asymmetry is near 1, Vzz's sign and axis say little."]}, "run_times": {"this_property": ["r²SCAN single point with electric field gradients, 2 runs (8 atoms): 14 s (1,296 k-points) and 25 s (3,000 k-points) on 16 vCPUs (AMD EPYC).", "r²SCAN single point (8 atoms, 576 k-points): 31 s on 4 vCPUs (AMD EPYC).", "Together these used 12 vCPU-minutes."]}}